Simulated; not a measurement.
{"formula": "Ba2CoTeO6", "space_group": "Fm-3m", "property": "dielectric response", "method": {"name": "r²SCAN+U (U = 2.3 eV on Co) finite displacements for the vibrations and the Born charges, by forces and Berry phases, and HSE06 perturbation theory for the electronic permittivity, at 0 K, in its magnetic order and averaged over that order's domains", "program": "dft", "known_error": "In our tests of this method on magnetic insulators in which HSE06 gave a value, most of them with a U, the electronic permittivity was typically 5% from the measured one (12 crystals, whose mean errors reached 10%), and the static one typically 7% (15, many measured at room temperature, whose mean errors reached 21%)."}, "notes": ["Perturbation theory here doesn't take r²SCAN with spin, so the electronic permittivity is HSE06's, on the same structure.", "The indices and the reflectance, at normal incidence, hold well below the gap and above the vibrations, and the polarisability is by Clausius and Mossotti's relation.", "Tensors have x along a and y in the plane of a and b, and a Born tensor is that of the atom at its site's listed position, with a row for each direction of the field.", "The listed frequencies are harmonic, at Γ and transverse, with each degenerate set given once. Stability away from Γ wasn't calculated.", "The values leave out spin–orbit coupling.", "The remaining notes are on the crystal's structure and ground state.", "In our tests on oxides, the gap in r²SCAN with a U missed measured ones by 0.5 eV on average, and was about as often too wide as too narrow.", "r²SCAN+U can choose the wrong magnetic order, or give one to a crystal that really has none."], "structure": {"cell": {"a": 8.155}, "sites": [["Ba", "8c", 0.25, 0.25, 0.25], ["Co", "4a", 0, 0, 0], ["Te", "4b", 0.5, 0.5, 0.5], ["O", "24e", 0.2622, 0, 0]], "relaxed_in": "r²SCAN+U (U = 2.3 eV on Co)", "starting_structure": "a calculated one from the Alexandria database"}, "values": {"static_permittivity": 15.9, "electronic_permittivity": 4.06, "ionic_permittivity": 11.8, "refractive_index": 2.01, "principal_refractive_indices": [2.014, 2.014, 2.014], "birefringence": 0.0, "reflectance_below_the_gap": 0.113, "electronic_polarisability_Å3_per_formula_unit": 16.3, "static_permittivity_tensor": [[15.9, 0, 0], [0, 15.9, 0], [0, 0, 15.9]], "electronic_permittivity_tensor": [[4.06, 0, 0], [0, 4.06, 0], [0, 0, 4.06]], "born_charges_e": [{"site": "Ba", "mean": 2.77}, {"site": "Co", "mean": 2.76}, {"site": "Te", "mean": 5.1}, {"site": "O", "mean": -2.23, "tensor": [[-3.04, 0, 0], [0, -1.83, 0], [0, 0, -1.83]]}], "infrared_active_frequencies_cm-1": [144, 196, 354, 600], "permittivity_that_each_adds": [2.98, 5.77, 2.13, 0.93], "other_optical_frequencies_cm-1": [124, 129, 272, 386, 501, 698], "highest_polar_longitudinal_frequency_cm-1": 696}, "ground_state": {"method": "r²SCAN+U", "program": "dft", "energy_above_hull_meV_per_atom": 0, "magnetic_order": "antiferromagnetic"}, "notes_on_the_results": {"notes": ["Of the 11.8 that the ions add to the mean permittivity, 5.77 comes from the vibration at 196 cm⁻¹ (kinetic energy 72% Co and 22% O), 2.98 from that at 144 cm⁻¹ (51% Ba, 22% Te, 14% O and 13% Co) and 2.13 from that at 354 cm⁻¹ (57% O and 40% Te). The polar vibrations' mean frequency, weighted by what each adds and taken over inverse squares, is 194 cm⁻¹.", "The lowest optical vibration's kinetic energy is 100% Ba, and the highest one's 100% O.", "The structure's symmetry forbids piezoelectricity.", "For comparison, the crystal was relaxed again and calculated wholly in PBEsol, with a U of 3.32 eV on Co. Its volume there is 1.7% smaller. Its gap on the k-mesh is then 1.39 eV. That gives a mean electronic permittivity of 4.99 and a static one of 18.4, with the lowest vibration at 105 cm⁻¹. That relaxation, and any run in PBEsol with phonons or Berry phases, count in this record's times, but not in its values."]}, "run_times": {"this_property": ["r²SCAN+U finite-difference Γ-point phonons with their ground state (20 atoms, 60 k-points, spin-polarised): 7.0 min on 16 vCPUs (AMD EPYC).", "r²SCAN+U single point with Berry-phase polarisation, 19 runs (20 atoms, 100 k-points, spin-polarised): 12 to 52 s each on 16 vCPUs (AMD EPYC), summing to 11 min.", "HSE06 single point (20 atoms, 18 k-points, spin-polarised): 3.8 min on 16 vCPUs (AMD EPYC).", "HSE06 DFPT permittivity and Born charges with their ground state (20 atoms, 18 k-points, further k-points of its own for the field's response, spin-polarised): 2.6 min on 32 vCPUs (AMD EPYC).", "PBEsol+U single point, 4 runs (20 atoms, spin-polarised): from 12 s (24 k-points, light settings) to 19 s (36 k-points) on 4 vCPUs (AMD EPYC), summing to 60 s.", "PBEsol+U search for the lowest filling of the orbitals, 2 runs (20 atoms, 8 k-points, spin-polarised, light settings): 7 to 36 s each on 4 vCPUs (AMD EPYC).", "PBEsol+U relaxation, 2 runs (20 atoms, spin-polarised): 13 s (36 k-points, 6 steps) and 25 s (150 k-points, 2 steps) on 16 vCPUs (AMD EPYC).", "PBEsol+U single point with band energies, 3 runs (20 atoms, 150 k-points, spin-polarised): from 16 s (bands at 10 k-points) to 27 s (bands at 97 k-points) on 16 vCPUs (AMD EPYC), summing to 61 s.", "PBEsol+U DFPT Γ-point phonons, permittivity and Born charges with their ground state (20 atoms, 96 k-points, 384-point k-mesh for the field's response in a reduced basis, spin-polarised): 50 min on 16 vCPUs (AMD EPYC).", "Together these used 21 vCPU-hours."]}}